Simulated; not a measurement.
{"formula": "BaLa2O4", "space_group": "Fd-3m", "property": "point defect", "of": {"defect": "interstitial La"}, "method": {"name": "HSE06 supercell at one k-point, with the atoms held where r²SCAN left them after a search in PBEsol, and corrected for its size", "program": "VASP 6.6.1, with our DFT code for the band gap and the permittivities, and pydefect 0.10.1 for the correction"}, "notes": ["Where La has a partly filled d or f shell, its levels are less sure, since its structures and spins come from semilocal functionals, and a hybrid too can misplace such a shell. Much of the conduction-band bottom lies on La, whose 4f levels r²SCAN misplaces, so the defect's levels are less sure than usual.", "Each charge's spin was chosen at a k-point that splits degenerate levels, and in PBEsol unless another came close there, so a higher one may be the true one. Only its likeliest places were calculated, so a lower one may have been missed. Only the nearest neighbours are listed, so longer bonds may be left out.", "The remaining notes are on the crystal's structure and ground state.", "The gap in r²SCAN is typically 20 to 30% too narrow, by our tests."], "caution": "Some of these results are doubtful; see the notes after them.", "structure": {"origin_choice": 2, "cell": {"a": 10.492}, "sites": [["Ba", "8a", 0.125, 0.125, 0.125], ["La", "16d", 0.5, 0.5, 0.5], ["O", "32e", 0.2679, 0.2679, 0.2679]], "relaxed_in": "r²SCAN", "starting_structure": "a calculated one from the Materials Project"}, "values": {"host_band_gap_eV": 4.84, "stable_charges": null, "transition_levels": [{"charges": "+3/+2", "above_valence_band_eV": 4.14, "below_conduction_band_eV": 0.69}, {"charges": "+2/0", "above_valence_band_eV": null, "below_conduction_band_eV": null}, {"charges": "0/-1", "above_valence_band_eV": null, "below_conduction_band_eV": null}]}, "ground_state": {"method": "r²SCAN", "program": "our DFT code", "energy_above_hull_meV_per_atom": 22, "magnetic_order": "none"}, "notes_on_the_results": {"notes": ["Charges from +3 to −3 were calculated, in a supercell of 56 atoms whose images lie 10.5 Å apart. There, at one mean-value k-point, away from Γ, VASP relaxed 22 defect structures with PBEsol, and then, with r²SCAN, the best at each charge that the defect held. A relaxation stops, often at its first step in the second functional, once it is predicted to gain under 4 meV more in the first or 8 meV in the second, and that gain is counted. One that runs out of steps may have up to 50 meV left. The size correction (after Kumagai and Oba) uses a static permittivity of 18.3.", "VASP then ran HSE06 on six of the defect's structures and on the perfect cell, with the atoms held. Those are the states that were stable in r²SCAN or might become so, with any other spin that lay lowest in PBEsol but that neither of the two could hold, and the hybrid hasn't tested any other charge. The valence-band top is the perfect cell's highest level, moved by r²SCAN's step from its k-point to the true top, and the gap of 4.8 eV is HSE06's by our DFT code.", "The study in r²SCAN has these doubts. At a charge of 0 the electron settles on La, whose empty 4f levels r²SCAN puts too low, so that charge's energy and levels aren't settled. Whether a charge more negative than 0 is stable isn't known, since that turns on an energy that this method can't give. The hybrid ran only on its structures, so a level beside a charge of 0 isn't settled here either.", "As the Fermi level rises through the gap, the defect's charge seems to go from +3 to +2, then 0, then −1. (+3/+2) lies 4.14 eV above the valence-band top and 0.69 eV below the conduction-band bottom. (+2/0) isn't settled, and came out 4.53 eV above the valence-band top and 0.31 eV below the conduction-band bottom. It takes more than one electron at once (negative U), and there the charge +1 lies 0.20 eV higher. (0/−1) isn't settled, and came out 4.68 eV above the valence-band top and 0.15 eV below the conduction-band bottom.", "Counting from the valence-band top, the study from r²SCAN's energies, in the same gap, has (+3/+2) at 4.03 eV; (+2/0) at 4.50 eV; (0/−1) at 4.54 eV. Not all of that study's levels are settled.", "At a charge of +3, it has 4 O at 2.27 to 2.59 Å, and 2 Ba atoms have moved 1.4 Å away from it. At a charge of +2, with one unpaired electron and 67% of the atoms' spin on one La and one Ba, it has 5 O at 2.34 to 2.81 Å, and 2 Ba atoms have moved 1.3 to 1.5 Å away from it. At a charge of 0, with three unpaired electrons and 49% of the atoms' spin on one La, it has 2 O at 2.23 to 2.51 Å, and one Ba atom has moved 1.6 Å away from it. At a charge of −1, it has 6 O at 2.81 Å and 2 Ba at 2.86 Å.", "In r²SCAN another spin lay about as low at a charge of 0. The hybrid may not have been run with that spin, so such a charge may be more stable than it seems here.", "HSE06 often makes so wide a gap too narrow, by a few tenths of an eV or, in the widest, by over 2 eV, so levels may lie further from one edge or both than is given, and one just inside the true gap may be missed.", "The remaining notes are on the crystal's structure and ground state.", "The crystal lies 22 meV per atom above another structure of this formula, one from the Materials Project in space group Pnma."], "on_the_method": {"known_error": "This sort of defect wasn't checked systematically, but donors' levels deeper than 0.1 eV were 0.3 eV from measured ones on average, and anion vacancies' 0.5 eV."}}, "run_times": {"this_property": ["Our DFT code, r²SCAN single point (14 atoms, 3×3×3 k-mesh): 4 s on 4 vCPUs (Intel Xeon 6975P-C).", "Our DFT code, HSE06 single point with band energies (14 atoms, 16 k-points, bands at 1 k-point): 26 s on 16 vCPUs (AMD EPYC).", "Our DFT code, r²SCAN single point with band energies (14 atoms, 4×4×4 k-mesh, bands at 4 k-points): 9 s on 4 vCPUs (AMD EPYC).", "Our DFT code, r²SCAN DFPT Γ-point phonons, permittivity and Born charges with their ground state (14 atoms, 3×3×3 k-mesh, further k-points of its own for the field's response): 16 s on 16 vCPUs (AMD EPYC).", "pydefect, finite-size charge corrections, 32 runs: 2 to 4 s each on 4 vCPUs, summing to 80 s.", "Its runs, timed or not, include those on the perfect crystal, and the semilocal search for the defect's structures."]}}